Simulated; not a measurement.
{"formula": "SmCr4Al8", "space_group": "I4/mmm", "property": "magnetic moments under pressure", "method": {"name": "r²SCAN, from cells of slightly less and more volume with the shape and atoms relaxed, at 0 K", "program": "our DFT code", "known_error": "In our tests of r²SCAN on three strongly magnetic metals, the net moment's fall with pressure was within 12% of the measured one in two of them, but three times too small in YFe₂, and in 29 crystals whose d ln m/d ln V was 1 or more, another meta-GGA found no magnetic order in half, and typically differed by a factor of two in the rest; none of those tests used our PAW files with 4f in the core."}, "notes": ["The remaining notes are on the crystal's structure and ground state.", "Sm is calculated as trivalent, with its 4f electrons held in the core, so their moment and levels are left out. Its PAW file is pslibrary's, regenerated with an added f projector that was set by agreement with VASP.", "r²SCAN can give a metal moments that are too large, or that the real one lacks, and can choose the wrong order."], "structure": {"cell": {"a": 9.058, "c": 5.201}, "sites": [["Sm", "2a", 0, 0, 0], ["Cr", "8f", 0.25, 0.25, 0.25], ["Al", "8i", 0.3497, 0, 0], ["Al", "8j", 0.2734, 0.5, 0]], "relaxed_in": "r²SCAN", "starting_structure": "a calculated one from the Materials Project"}, "values": {"log_moment_slope_with_log_volume": 0.95, "hydrostatic_bulk_modulus_GPa": 96.1}, "ground_state": {"method": "r²SCAN", "program": "our DFT code", "energy_above_hull_meV_per_atom": 0, "magnetic_order_without_4f_moments": "antiferromagnetic"}, "notes_on_the_results": {"notes": ["With 2% less and more volume (steps of 0.02 in ln V), and the shape and atoms relaxed, in the same magnetic order, the pressure changes by +2.00 and −1.84 GPa, which is a bulk modulus of 96.1 GPa. Each 1% of volume changes a by 0.31% and c by 0.38%.", "The integral of the spin density's size, which is 1.16 μB per atom, changes by −1.93% when squeezed and by +1.85% when stretched, so d ln m/d ln V is 0.95."]}, "run_times": {"this_property": ["Our DFT code, r²SCAN relaxation in a fixed cell, 5 runs (26 atoms, 250 k-points, spin-polarised): from 41 s (1 step) to 90 s (3 steps) on 16 vCPUs (AMD EPYC), summing to 5.0 min."]}}